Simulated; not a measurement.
{"formula": "Na2BaCeSe4", "space_group": "P2/m", "property": "relaxed structure and formation energy", "method": {"name": "r²SCAN+rVV10", "program": "dft", "known_error": "On compounds with a large volume per atom in our tests, it missed measured formation enthalpies by 0.06 eV per atom and volumes by 1.7% on average. Its competing phases and elements may have used any of our builds. Put on one zero, their energies agreed within 0.13 meV per atom in nine of ten, but about one magnetic run in fifty ended in another state."}, "notes": ["A learned potential took the relaxation's first steps, and DFT finished it. No distortion of lower symmetry was looked for, except any that an order of spins or orbitals brings, so the crystal may be unstable against one.", "The hull is built from a list of measured and predicted phases of these elements, in the same method. Most of those were relaxed by a learned potential and then loosely by DFT, which in a few left the potential's cell as it was.", "A label such as Na1 counts that element's sites, in the structure's order.", "The formation energy is relative to bcc Na, bcc Ba, fcc Ce and trigonal Se.", "Our list of phases has no other structure of this formula, so none was compared.", "r²SCAN leaves the 4f electron of trivalent Ce at the Fermi level, which can make an insulator a metal. A partly filled 4f shell has several states in r²SCAN, and a calculation can end in one that is up to 0.1 eV per atom above the lowest."], "caution": "Some of these results are doubtful; see the notes after them.", "structure": {"cell": {"a": 7.253, "b": 4.373, "c": 7.756, "beta": 110.69}, "sites": [["Na", "1a", 0, 0, 0], ["Na", "1f", 0, 0.5, 0.5], ["Ba", "1e", 0.5, 0.5, 0], ["Ce", "1g", 0.5, 0, 0.5], ["Se", "2m", 0.2571, 0, 0.7139], ["Se", "2n", 0.2615, 0.5, 0.2772]], "relaxed_in": "r²SCAN+rVV10", "before_relaxation": {"source": "a calculated one from the Alexandria database", "space_group": "P2/m", "cell": {"a": 7.406, "b": 4.423, "c": 7.826, "beta": 110.96}, "sites": [["Na", "1a", 0, 0, 0], ["Na", "1f", 0, 0.5, 0.5], ["Ba", "1e", 0.5, 0.5, 0], ["Ce", "1g", 0.5, 0, 0.5], ["Se", "2m", 0.2599, 0, 0.7123], ["Se", "2n", 0.2656, 0.5, 0.2783]]}}, "values": {"formation_energy_eV_per_atom": -1.784, "energy_above_hull_meV_per_atom": 62, "cohesive_energy_eV_per_atom": 4.24, "band_gap_eV": 0.79, "gap_is_direct": false, "least_direct_gap_eV": 0.83, "density_g_per_cm3": 4.61, "volume_Å3_per_atom": 28.77, "magnetic_order": "none", "dimensions_of_bonding": 3, "is_polar": false, "nearest_neighbours_Å": {"Ce–Se": 2.81, "Na–Se": 2.97, "Ba–Se": 3.17}, "neighbours": {"Na1": "6 Se (4 at 3.18 and 2 at 3.37 Å) [NaSe₆ octahedron, angles 84 to 96°]", "Na2": "6 Se (4 at 2.97 and 2 at 2.98 Å) [NaSe₆ octahedron, angles 85 to 95°]", "Ba": "6 Se (4 at 3.17 and 2 at 3.20 Å) [BaSe₆ octahedron, angles 80 to 100°]", "Ce": "6 Se (2 at 2.81 and 4 at 2.94 Å) [CeSe₆ octahedron, angles 84 to 96°]", "Se1": "1 Ce at 2.81 Å, 3 Na (2 at 2.97 and 1 at 3.37 Å) and 2 Ba at 3.17 Å", "Se2": "2 Ce at 2.94 Å, 3 Na (1 at 2.98 and 2 at 3.18 Å) and 1 Ba at 3.20 Å"}, "lowest_mixture_of_other_formulas": [{"formula": "Na2CeSe3", "space_group": "C2/m", "share_of_atoms": 0.75, "formation_energy_eV_per_atom": -1.663, "structure_is_from": "Alexandria"}, {"formula": "BaSe", "space_group": "Fm-3m", "share_of_atoms": 0.25, "formation_energy_eV_per_atom": -2.395, "structure_is_from": "the Materials Project"}], "energy_above_that_mixture_meV_per_atom": 62}, "notes_on_the_results": {"notes": ["Through its 6 Se, Na1 shares edges with 6 Na, 4 Ba and 2 Ce, and corners with 6 Ce. Through its 6 Se, Na2 shares edges with 6 Na, 2 Ba and 4 Ce, and corners with 6 Ba. Through its 6 Se, Ba shares edges with 6 Na, 2 Ba and 4 Ce, and corners with 6 Na. Through its 6 Se, Ce shares edges with 6 Na, 4 Ba and 2 Ce, and corners with 6 Na.", "No moments survive from a start with parallel spins.", "The band gap is indirect, from the zone-boundary point k = (0.5, 0, −0.5) to the zone-boundary point k = (0.5, 0.5, 0). The least direct gap lies at the zone-boundary point k = (0.5, 0, −0.5). Here k is in the reciprocal axes of the conventional cell.", "At its size, the gap in r²SCAN+rVV10 is typically 20 to 40% too narrow, by our tests, and can be under half the real one.", "Its Ce comes out tetravalent, with no moment, which is doubtful in a compound without N, O, F or Cl: in our tests Ce was trivalent in all 30 such compounds that had a gap and a measured structure, though most of their formulas ask for that. So the real crystal, if it exists, may have moments on Ce, and then a narrower gap or none, whatever the method's usual error."]}, "run_times": {"relaxation_and_ground_state": ["The learned potential PET-MAD, first guess at the structure, which DFT may not use (8 atoms): 10 s on 4 vCPUs (Intel Xeon).", "r²SCAN+rVV10 single point, 3 runs (8 atoms): from 16 s (48 k-points, spin-polarised) to 18 s (192 k-points) on 4 vCPUs (Intel Xeon), summing to 51 s.", "r²SCAN+rVV10 relaxation (8 atoms, 80 k-points, 5 steps): 9 s on 16 vCPUs (Intel Xeon).", "r²SCAN+rVV10 single point with band energies (8 atoms, 96 k-points, bands at 181 k-points): 7 s on 16 vCPUs (Intel Xeon).", "r²SCAN+rVV10 single point with band energies (8 atoms, 96 k-points, bands at 23 k-points): 13 s on 4 vCPUs (Intel Xeon).", "Together these used 9.2 vCPU-minutes."]}}